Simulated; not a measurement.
{"formula": "Cs3Ag2PuCl9", "space_group": "P-3m1", "property": "magnetic ground state among collinear orders", "method": {"name": "r²SCAN+rVV10", "program": "dft", "known_error": "On compounds of Ce, Yb and the actinides in our tests, it told rightly whether a magnet has a net moment or is an antiferromagnet in 29 of 41, and gave moments to 30 of 43 that have no magnetic order."}, "notes": ["The moments are spins alone, and a site's is that within a sphere whose radius is about 0.4 of its atom's shortest bond.", "The values with spin–orbit coupling rest on a further run, with no atom moved and the spins started along c. All the others leave it out. A small change in an actinide's spin doesn't show that the coupling matters little.", "A partly filled 5f shell has several states in r²SCAN, and a calculation can end in one that is up to 0.1 eV per atom above the lowest, with another gap and another ranking of the magnetic orders.", "The moments on plutonium are the spins alone, without the orbital moment, which opposes the spin and is usually as large or larger. The real moments on plutonium, and their order, may be quite different, or they may vanish. With five 5f electrons plutonium's real moment is about 1 μB at most, and with six it is zero, so a larger spin here doesn't mean a larger real moment.", "r²SCAN puts the filled 5f levels of plutonium too high and the empty ones too low, so the real gap may be much wider than r²SCAN's, as it was by 1.5 to 2 eV in our tests of three dioxides.", "The ground state's band edges weren't searched for again with spin–orbit coupling, so its gap with that may be too wide. The ground state's two gaps alone don't show whether spin–orbit coupling has inverted the bands."], "caution": "Some of these results are doubtful; see the notes after them.", "values": {"magnetic_order": "antiferromagnetic", "kind_of_order_is_decided_in_this_method": true, "net_moment_μB_per_formula_unit": 0.0, "site_moments_μB": {"Pu": [4.18, -4.18]}, "with_spin_orbit": {"sizes_of_spin_moments_μB": {"Pu": 3.94}}, "without_it_on_the_same_k_points": {"sizes_of_spin_moments_μB": {"Pu": 4.18}}, "list_of_orders": [{"order": "the ground state's order (spins opposed in all of the Pu–Pu pairs at 7.45 Å, half at 7.49 Å and all at 9.23 Å)", "energy_meV_per_magnetic_atom": -4.7}, {"order": "spins opposed in all of the Pu–Pu pairs at 7.45 Å, half at 7.49 Å and none at 9.23 Å", "energy_meV_per_magnetic_atom": -4.3}, {"order": "spins opposed in none of the Pu–Pu pairs at 7.45 Å, none at 7.49 Å and all at 9.23 Å", "energy_meV_per_magnetic_atom": -2.0}, {"order": "parallel spins", "energy_meV_per_magnetic_atom": 0}]}, "structure": {"cell": {"a": 7.481, "c": 9.225}, "sites": [["Cs", "1a", 0, 0, 0], ["Cs", "2d", "1/3", "2/3", 0.3019], ["Ag", "2d", "1/3", "2/3", 0.8472], ["Pu", "1b", 0, 0, 0.5], ["Cl", "3e", 0.5, 0, 0], ["Cl", "6i", 0.1669, 0.8331, 0.6611]], "relaxed_in": "r²SCAN+rVV10", "starting_structure": "a calculated one from the Alexandria database"}, "ground_state": {"method": "r²SCAN+rVV10", "program": "dft", "energy_above_hull_meV_per_atom": 9}, "notes_on_the_results": {"notes": ["By their coarse meshes of k-points, the list's energies can be several meV off.", "Spins are opposed in 2/3 of the Pu–Pu pairs at 7.48 Å and in all at 9.23 Å. The spins form alternating (011) layers, 5.3 Å apart. With its spins parallel, the net moment is 4.01 μB per formula unit, which counts the spin outside the spheres too.", "This is the lowest state found from 17 collinear starts. The list's distances and energies, per Pu, are from rougher runs with fewer k-points, on one structure close to the final one. With the two compared states relaxed and with the full k-points, this state lies 4.4 meV per Pu below parallel spins. The list leaves out further states, from +27 up.", "The starting structure's symmetry leaves electrons in a partly filled degenerate level, so strains that split it were tried too, and led to this state. Parallel spins weren't found with the same distortion, so the small difference between the two may hold more than a coupling of the spins.", "Spin–orbit coupling, which the search of orders leaves out, splits an f shell's levels by itself, so the real crystal may gain nothing by distorting.", "A distortion to a lower symmetry strains the crystal by up to 0.6% and shifts atoms by up to 0.03 Å, which is averaged out in the structure that is given."]}}